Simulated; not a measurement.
{"formula": "Ni3Al2", "space_group": "P4/mmm", "property": "electric field gradients and quadrupole couplings", "method": {"name": "r²SCAN", "program": "our DFT code", "known_error": "In our tests on 74 crystals, none a known magnet or with a U, 83 quadrupole couplings lay typically 10% from the measured ones, but small ones can be far off, and in four salts with nearly degenerate d orbitals Fe's Mössbauer splittings were mostly 1.6 to 3 times too large."}, "notes": ["The gradients are for atoms at rest. Vzz is the tensor's principal value of largest size. A coupling is the size of eQVzz/h, for the isotope's tabulated quadrupole moment Q (Stone, IAEA, INDC(NDS)-0833, 2021). A site's number counts its element's sites in the structure's order.", "The gradient at Ni1, Ni2, Ni3 and Ni4 is less sure than the known error says. In our repeats of gradients over 0.3 × 10²¹ V/m² that passed our other checks, our DFT code's and VASP's sizes differed by over a quarter at 17 of 48 sites of Ni and 12 of 44 of Ir, against 4% of all others.", "The gradients are those of the magnetic state, whose order, uneven filling of the orbitals or slight distortion can give a site a gradient or an asymmetry that the structure's symmetry forbids. Where it makes a site's atoms differ, the largest is given. An NQR line leaves out the hyperfine field of that order, which would split it.", "The remaining notes are on the crystal's structure and ground state.", "r²SCAN can give a metal moments that are too large, or that the real one lacks, and can choose the wrong order."], "caution": "Some of these results are doubtful; see the notes after them.", "values": {"sites": {"Ni1": {"Vzz_1e21_V_per_m2": -0.26, "asymmetry": 0.0, "isotope": "61Ni", "quadrupole_coupling_size_MHz": 1.02, "highest_NQR_line_MHz": 0.509}, "Ni2": {"Vzz_1e21_V_per_m2": -0.71, "asymmetry": 0.0, "isotope": "61Ni", "quadrupole_coupling_size_MHz": 2.79, "highest_NQR_line_MHz": 1.39}, "Ni3": {"Vzz_1e21_V_per_m2": -0.6, "asymmetry": 0.0, "isotope": "61Ni", "quadrupole_coupling_size_MHz": 2.36, "highest_NQR_line_MHz": 1.18}, "Ni4": {"Vzz_1e21_V_per_m2": 1.36, "asymmetry": 0.0, "isotope": "61Ni", "quadrupole_coupling_size_MHz": 5.31, "highest_NQR_line_MHz": 2.65}, "Al1": {"Vzz_1e21_V_per_m2": -0.07, "asymmetry": 0.0, "Vzz_axis": "along c", "isotope": "27Al", "quadrupole_coupling_size_MHz": 0.246, "highest_NQR_line_MHz": 0.074}, "Al2": {"Vzz_1e21_V_per_m2": -0.16, "asymmetry": 0.0, "Vzz_axis": "along c (towards a neighbouring Ni)", "isotope": "27Al", "quadrupole_coupling_size_MHz": 0.567, "highest_NQR_line_MHz": 0.17}}}, "structure": {"cell": {"a": 2.866, "c": 13.96}, "sites": [["Ni", "1a", 0, 0, 0], ["Ni", "1d", 0.5, 0.5, 0.5], ["Ni", "2g", 0, 0, 0.2048], ["Ni", "2g", 0, 0, 0.4042], ["Al", "2h", 0.5, 0.5, 0.1025], ["Al", "2h", 0.5, 0.5, 0.3089]], "relaxed_in": "r²SCAN", "starting_structure": "a calculated one from the Materials Project"}, "ground_state": {"method": "r²SCAN", "program": "our DFT code", "energy_above_hull_meV_per_atom": 59, "magnetic_order": "ferromagnetic", "kind_of_order_is_decided_in_this_method": false}, "notes_on_the_results": {"notes": ["By Löwdin's projections, Al1's p orbital along the axis of Vzz holds 0.83 electrons, and the two across it 0.82 each on average; Al2's p orbital along the axis of Vzz holds 0.88 electrons, and the two across it 0.82 each on average. These counts move charge from anions to cations, so they compare only between sites with like neighbours, and to about 0.03 electron. In our tests an imbalance of under 0.2 electron followed the gradient poorly.", "At Ni1, Ni2, Ni3 and Ni4, a coarser mesh of k-points may change the gradient by up to a quarter, or by 0.04 × 10²¹ V/m² where it is small.", "The remaining notes are on the crystal's structure and ground state.", "The magnetic order is undecided, since the lowest states are too close to rank with confidence."]}, "run_times": {"this_property": ["Our DFT code, r²SCAN single point with electric field gradients, 2 runs (10 atoms, spin-polarised): 20 s (1,536 k-points) and 51 s (3,200 k-points) on 16 vCPUs (AMD EPYC).", "Our DFT code, r²SCAN single point (10 atoms, 784 k-points, spin-polarised): 3.4 min on 4 vCPUs (Intel Xeon).", "Together these used 32 vCPU-minutes."]}}